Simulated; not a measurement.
{"formula": "Ba2Zn3AlGe4", "space_group": "P-4m2", "property": "orbital make-up of the electronic states", "method": {"name": "r²SCAN, with Löwdin's projections of the states", "program": "our DFT code", "known_error": "In our tests on 61 crystals, our DFT code and VASP agreed within 0.05 eV on a centre and 1 point on a share nine times in ten, but another choice of orbitals often changes a share by 10 to 60% of itself, and typically moves a centre by 0.1 eV, or by 0.3 for an early metal's d and 0.7 for a metal's p."}, "notes": ["Our DFT code projects the states on free atoms' orbitals, made orthogonal by Löwdin's method, and our own script averages over energy, so counts and shares are approximate.", "A shell's centre is the mean energy of the middle 80% of its filled states, over all its element's atoms, and its marks are the means around their 10% and 90% points. Its count includes its share of the bonds, so a formally empty shell has one too.", "In our tests against measurement (in arXiv:1505.05245 and arXiv:2007.11150), r²SCAN put the d states of Zn and Cd 1.6 to 3.2 eV too high.", "Energies are from the Fermi level, and states are counted down to −17 eV. A shell may have gaps between its marks, so its centre is a mean and needn't be a level. Weight in a distant band can pull a mark far out, and the centre too.", "Densities of states are of both spins, and are converged to about 5%, except beside narrow peaks and in dips. Those at the Fermi level are averaged over about 0.1 eV, so beside a steep edge they take in its tail.", "The rest of the states lies in shells that aren't named, such as most elements' outer s, or in no orbital, as between the atoms. Most metals' empty p shells aren't projected on, so their neighbours' counts and shares take in part of that weight.", "The empty d shell of Ba is projected on for the shares, and not for the counts.", "The d shell of Ba is wide enough to take in part of the neighbours' states, so its weight at the Fermi level can be too high.", "These states are calculated without spin–orbit coupling, which would split Ba 5p."], "values": {"filled_shells": {"Ba 5p": {"electrons_per_atom": 6.0, "centre_eV": -13.76, "lower_mark_eV": -14.0, "upper_mark_eV": -12.5}, "Zn 3d": {"electrons_per_atom": 10.0, "centre_eV": -7.65, "lower_mark_eV": -7.9, "upper_mark_eV": -7.3}, "Al 3p": {"electrons_per_atom": 2.1, "centre_eV": -4.69, "lower_mark_eV": -10.3, "upper_mark_eV": -1.6}, "Ge 4s": {"electrons_per_atom": 1.6, "centre_eV": -8.46, "lower_mark_eV": -10.4, "upper_mark_eV": -3.7}, "Ge 4p": {"electrons_per_atom": 3.6, "centre_eV": -2.77, "lower_mark_eV": -6.8, "upper_mark_eV": -0.8}}, "states_at_the_fermi_level_per_eV_per_atom": 0.16, "mean_states_per_eV_per_atom_in_ranges_from_the_fermi_level": {"−1.5 to 0 eV": 0.33, "−0.3 to 0 eV": 0.24, "0 to 0.3 eV": 0.11, "0 to 1.5 eV": 0.31}, "shares_at_the_fermi_level_percent": {"Ge 4p": 53, "Ba 5d": 15, "Ge 4s": 7, "Al 3p": 5, "Zn 3d": 1, "the rest": 19}, "states_at_the_fermi_level_per_eV_per_atom_of_its_element": {"Ba 5d": 0.12, "Zn 3d": 0.008, "Al 3p": 0.082, "Ge 4s": 0.028, "Ge 4p": 0.22}}, "structure": {"cell": {"a": 4.532, "c": 10.625}, "sites": [["Ba", "2g", 0, 0.5, 0.2543], ["Zn", "1a", 0, 0, 0], ["Zn", "2g", 0, 0.5, 0.6244], ["Al", "1b", 0.5, 0.5, 0], ["Ge", "1c", 0.5, 0.5, 0.5], ["Ge", "1d", 0, 0, 0.5], ["Ge", "2g", 0, 0.5, 0.8694]], "relaxed_in": "r²SCAN", "starting_structure": "a calculated one from the Alexandria database"}, "ground_state": {"method": "r²SCAN", "program": "our DFT code", "energy_above_hull_meV_per_atom": 19, "magnetic_order": "none"}, "notes_on_the_results": {"notes": ["Within 1.5 eV of the Fermi level the density of states, per eV and atom and averaged over about 0.1 eV, is highest (0.58) at +1.40 eV. Within 1.5 eV of the Fermi level it is lowest (0.10) at +0.15 eV."]}, "run_times": {"this_property": ["Our DFT code, r²SCAN single point with density of states, 2 runs (10 atoms, 256 k-points, 1,575-point k-mesh for the density of states): 30 to 34 s each on 16 vCPUs (AMD EPYC).", "Of these, the runs added for the analysis of the shells (methods run: r²SCAN) used 8.0 vCPU-minutes.", "Of these, the runs added for the analysis of the Fermi level (methods run: r²SCAN) used 9.1 vCPU-minutes.", "A calculation may also rest on runs that weren't added for it."]}}